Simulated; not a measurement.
{"formula": "SrAgIrF6", "space_group": "P-31c", "property": "effective masses", "method": {"name": "r²SCAN without spin–orbit coupling or phonons, as the bare bands' conductivity masses, averaged over each edge's carriers at 300 K", "program": "The DFT code and BoltzTraP2 26.3.1"}, "notes": ["A carrier's mass is the harmonic mean over directions.", "The distance to the next band is the least at one k-point, among the states within 0.1 eV of the edge.", "Spin–orbit coupling on its heavy atoms can change the masses markedly.", "Spin–orbit coupling splits a degenerate valence top, and can make the holes' density-of-states mass lighter.", "The remaining notes are on the crystal's structure and ground state.", "r²SCAN puts Cu's and Ag's filled d levels too high, so such a compound's gap is typically 1 to 2 eV too narrow, and can close.", "With spin–orbit coupling a gap in r²SCAN is usually too narrow, so it needn't be nearer the real one than the gap without."], "caution": "Some of these results are doubtful; see the notes after them.", "structure": {"cell": {"a": 6.322, "c": 7.324}, "sites": [["Ag", "2b", 0, 0, 0], ["Sr", "2c", "1/3", "2/3", 0.25], ["Ir", "2d", "2/3", "1/3", 0.25], ["F", "12i", 0.0542, 0.3839, 0.6206]], "relaxed_in": "r²SCAN", "starting_structure": "a calculated one from the Alexandria database"}, "values": {"electron_mass_mₑ": 0.61, "electron_masses_by_direction_mₑ": {"in the ab plane": 0.6, "along c": 0.64}, "electron_density_of_states_mass_mₑ": 0.6, "effective_density_of_conduction_states_at_300_K_per_cm3": 1.2e+19, "conduction_bottom_at": "Γ", "distance_to_the_next_conduction_band_eV": 0.64, "hole_mass_mₑ": 11, "hole_masses_by_direction_mₑ": {"in the ab plane": 10, "along c": 14}, "hole_density_of_states_mass_mₑ": 18, "effective_density_of_valence_states_at_300_K_per_cm3": 1.9e+21, "valence_top_at": "Γ", "distance_to_the_next_valence_band_eV": 0.0}, "ground_state": {"method": "r²SCAN", "program": "dft", "energy_above_hull_meV_per_atom": 76, "magnetic_order": "none"}, "notes_on_the_results": {"notes": ["Two bands meet at the valence top, to within 5 meV.", "The remaining notes are on the crystal's structure and ground state.", "The crystal's relaxation moved far from the starting structure."], "on_the_method": {"known_error": "We have no test on bands as narrow as its holes', whose masses depend strongly on the functional, and whose real carriers often hop as small polarons."}}, "run_times": {"this_property": ["r²SCAN single point with band energies (18 atoms, 4×4×4 k-mesh, bands at 40 k-points): 18 s on 4 vCPUs (AMD EPYC).", "r²SCAN single point with band energies, 4 runs (18 atoms, 4×4×4 k-mesh): from 7 s (bands at 48 k-points) to 25 s (bands at 320 k-points) on 16 vCPUs (AMD EPYC), summing to 59 s.", "BoltzTraP2, band interpolation and Boltzmann transport (18 atoms, 8 bands, 201 irreducible k-points): 6 s on 4 vCPUs (AMD EPYC).", "Together these used 17 vCPU-minutes."]}}